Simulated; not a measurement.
{"formula": "Sr2MgAs2", "space_group": "Ibam", "property": "refractive index and optical absorption", "method": {"name": "r²SCAN+rVV10 by independent particles, moved to HSE06's gap, without excitons, local fields, phonons or spin–orbit coupling", "program": "dft", "known_error": "In our tests on 54 crystals with direct gaps over 1.2 eV, it missed the refractive index measured below the gap by 3% on average, while Abbe numbers were about a quarter too high, and absorption near the edge was often only half the measured."}, "notes": ["The onsets share the error of HSE06's gap. In our tests on 150 semiconductors to which it gave 1 to 4 eV, HSE06 missed the measured gap by 0.3 eV on average, and was up to about 1 eV too narrow in ionic ones.", "Coordinates of k are in the reciprocal axes of the conventional cell.", "The remaining notes are on the crystal's structure and ground state.", "The gap in r²SCAN+rVV10 is typically 20 to 30% too narrow, by our tests."], "caution": "Some of these results are doubtful; see the notes after them.", "structure": {"cell": {"a": 6.97, "b": 12.662, "c": 6.384}, "sites": [["Sr", "8j", 0.1719, 0.3568, 0], ["Mg", "4a", 0, 0, 0.25], ["As", "8j", 0.2238, 0.1126, 0]], "relaxed_in": "r²SCAN+rVV10", "starting_structure": "a calculated one from the Alexandria database"}, "values": {"refractive_index_at_long_wavelengths": 2.73, "electronic_permittivity": 7.46, "refractive_index_at_589_nm": 3.18, "refractive_index_at_589_nm_by_polarisation": {"along a": 3.15, "along b": 3.1, "along c": 3.3}, "birefringence_at_long_wavelengths": 0.07, "birefringence_at_589_nm": 0.205, "abbe_number": null, "onset_of_direct_absorption_at_1_per_μm_eV": 1.97, "onset_above_band_gap_eV": 0.07, "onset_of_direct_absorption_at_10_per_μm_eV": 2.66, "direct_absorption_at_589_nm_per_μm": 1.7, "efficiency_of_an_ideal_solar_cell_0.5_μm_thick_by_direct_absorption_percent": 22.0}, "ground_state": {"method": "r²SCAN+rVV10", "program": "dft", "energy_above_hull_meV_per_atom": 26, "magnetic_order": "none"}, "notes_on_the_results": {"notes": ["Every transition is moved up by 0.32 eV, which makes the least direct gap 1.90 eV, as in HSE06. That is also its band gap.", "The transition across r²SCAN+rVV10's least direct gap, at the zone-boundary point k = (0, 1, 0), is allowed: its Kane energy 2|p|²/m is 1.69 eV, as a mean over polarisations (0.00 along a, 0.00 along b and 5.1 along c).", "Some polarisation reaches 1 per μm at 1.91 eV, and at 2.33 eV all of them do, a spread of 0.42 eV. By axis, it is first reached at 2.25 eV along a, 2.33 eV along b and 1.91 eV along c.", "Up to 9 eV, the mean ε₂, smoothed by 0.1 eV, has a peak of 12 at 4.3 eV.", "Light of 589 nm lies above the direct gap, so the index there is the real part of a complex one, which we haven't tested and which can change fast with the wavelength. The mean index rises by 0.4044 from 656 to 486 nm, for an Abbe number of 5.4, which doesn't count, since the crystal absorbs at or near those wavelengths.", "Sunlight (AM1.5G) offers 17.0 mA/cm² above the band gap of 1.90 eV, of which a film 500 nm thick on a mirror, with no reflection at its front, absorbs 14.9. With only the radiative loss of a perfect absorber with that gap, a film's efficiency would be 22.0%.", "The remaining notes are on the crystal's structure and ground state.", "The crystal lies 26 meV per atom above another structure of this formula, one from OQMD in space group Cmc2_1."]}, "run_times": {"this_property": ["HSE06 single point with band energies (10 atoms, 32 k-points, bands at 1 k-point): 15 s on 16 vCPUs (AMD EPYC).", "r²SCAN+rVV10 single point with independent-particle optics (10 atoms, 72 k-points, 36-point k-mesh for the optics, 131 bands, k·p interpolation between the k-points): 63 s on 4 vCPUs (AMD EPYC).", "r²SCAN+rVV10 single point with independent-particle optics (10 atoms, 72 k-points, 1 k-point for the optics, 39 empty bands): 31 s on 4 vCPUs (AMD EPYC).", "Together these used 10 vCPU-minutes."]}}